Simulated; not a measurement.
{"material": "amorphous Si₆₂Al₃₁Ge₇ oxide", "family": "silicate glasses and oxynitrides", "design": {"base": "Si", "second": "Al", "second_percent": 31, "third": "Ge", "third_percent": 7, "fourth": null, "fourth_percent": 0, "nitrogen": 0}, "nominal_atomic_percent": {"Al": 10.9, "Ge": 2.46, "O": 64.85, "Si": 21.79}, "method": "One cell of this glass, which learned potentials quenched from the melt and DFT then relaxed. One cell's values scatter about the glass's. Springs kept the hot anions from pairing. So fast a quench leaves more disorder than a real glass has, and the composition may really crystallise or unmix. VASP then calculated the cells in r²SCAN+rVV10 at one k-point, without spin. A cell counts as relaxed if no force is over 0.15 eV/Å. A learned potential proposes how the ions follow a strain or a field, and directions in which it slides are pinned. That can leave one cell's modulus a fifth too high. The moduli are Voigt's averages, an upper bound. Neighbours are counted within 1.32 times the cation's usual distance to its three nearest anions, and their means are over the cations. The mean bond length averages each kind of bond's median. The formation energy is from the elements' crystals and molecules, whose runs had their own cutoff and k-meshes, with no correction. The electrons' responses are plain r²SCAN's. The spectrum is of independent electrons on a finer mesh, with the empty bands raised by HSE06's shift. Tauc's line is fitted where α is 30,000 to 200,000 per cm, and no gap is given where it ends well below the cells' lowest transitions. The index is at 633 nm, from ε∞ in a finite field, with that spectrum's dispersion.", "check_against_measurements": {"summary": "Against measurements on dense films and bulk glasses of oxides and oxynitrides, this method's mean error, and its root-mean-square error in a change, were: density 1% low and 5% (45 cases); Young's modulus 18% low and 21% (29 cases); index 1% high and 3% (34 cases); dielectric constant κ 3% low and 37% (76 cases); Tauc gap 13% low and 23% (31 cases, and 1 with no value). Over amorphous materials of all sorts, they were 1% high and 2% for 50 bond lengths, and 1% high and 13% for 53 coordination numbers. No formation energy or thermal conductivity was compared.", "properties": {"density": {"bar": "met", "least_change_taken_as_resolved": "12%"}, "Young's modulus": {"bar": "missed, with an error in a change of 21% (23% among films), against a bar of 11% and 64% for predicting no change", "least_change_taken_as_resolved": "26%"}, "refractive index": {"bar": "missed, with an error in a change of 4.1% among films, against a bar of 3.5% and 19% for predicting no change", "least_change_taken_as_resolved": "7%"}, "dielectric constant κ": {"bar": "missed, with an error in a change of 37% (45% among films), against a bar of 15% and 90% for predicting no change", "least_change_taken_as_resolved": "45%"}, "Tauc gap": {"bar": "missed, with an error in a change of 23%, against a bar of 9% and 39% for predicting no change", "least_change_taken_as_resolved": "26%"}, "mean bond length": {"bar": "missed, with an error in a change of 2.7% among films, against a bar of 2% and 22% for predicting no change", "least_change_taken_as_resolved": "4%"}, "mean coordination number": {"bar": "missed, with an error in a change of 13% (15% among films), against a bar of 10% and 69% for predicting no change", "least_change_taken_as_resolved": "17%"}}}, "atoms_in_the_cell": {"Al": 12, "Ge": 2, "O": 66, "Si": 22}, "density_g_per_cm3": 2.447, "youngs_modulus_gpa": 79.758, "mean_coordination": 4.028, "mean_bond_length_angstrom": 1.678, "formation_energy_ev_per_atom": -2.915, "static_dielectric_constant": 4.759, "refractive_index": 1.517, "tauc_gap_ev": 5.567, "bulk_modulus_gpa": 48.588, "shear_modulus_gpa": 32.517, "electronic_dielectric_constant": 2.27, "hse06_gap_between_levels_at_gamma_ev": 3.928, "failures": [], "structure_from_the_learned_potential": {"cubic_cell_side_angstrom": 11.471, "positions_angstrom": {"Al": [[2.07, 8.209, 10.577], [3.876, 5.226, 6.505], [1.394, 2.958, 9.614], [10.239, 5.075, 10.332], [4.457, 6.183, 9.137], [9.16, 11.427, 8.445], [5.361, 7.296, 5.785], [7.179, 1.493, 9.798], [11.033, 2.373, 11.388], [4.832, 9.674, 4.155], [2.22, 6.376, 4.281], [8.294, 7.211, 5.554]], "Ge": [[6.118, 5.228, 3.885], [6.405, 7.61, 2.384]], "O": [[1.126, 7.497, 0.399], [2.248, 4.629, 4.124], [0.56, 0.173, 5.833], [5.618, 2.076, 9.413], [9.59, 11.004, 6.818], [7.027, 5.954, 2.559], [8.022, 11.256, 1.193], [2.943, 2.535, 9.051], [2.823, 0.465, 1.309], [10.815, 9.499, 4.944], [2.268, 7.278, 2.827], [6.801, 6.105, 5.29], [0.336, 6.4, 7.801], [8.699, 1.719, 8.72], [4.539, 4.52, 9.632], [0.256, 9.601, 7.405], [8.088, 8.587, 9.488], [5.55, 8.042, 3.88], [10.658, 8.329, 9.444], [5.851, 9.5, 8.414], [10.133, 1.22, 0.757], [4.807, 3.845, 6.056], [11.184, 2.288, 9.434], [1.397, 9.564, 9.753], [10.523, 3.972, 0.118], [8.887, 7.912, 4.097], [2.599, 6.781, 9.374], [3.556, 8.84, 11.123], [4.316, 3.008, 3.596], [4.885, 6.411, 7.401], [11.214, 2.22, 4.465], [9.682, 9.988, 2.682], [4.833, 9.173, 5.957], [9.373, 9.095, 0.191], [8.325, 2.209, 2.415], [5.397, 7.208, 10.111], [2.498, 4.963, 7.479], [9.415, 6.531, 10.722], [9.555, 4.293, 8.909], [5.161, 7.595, 1.217], [1.349, 2.22, 11.288], [6.093, 9.547, 11.026], [1.552, 9.625, 1.765], [3.455, 10.366, 3.427], [3.834, 6.438, 5.171], [7.708, 1.978, 11.349], [9.718, 6.651, 6.316], [5.491, 1.373, 5.435], [7.985, 1.163, 4.786], [7.58, 11.163, 9.416], [11.222, 7.927, 2.736], [6.855, 10.948, 6.531], [2.256, 2.024, 4.688], [7.471, 8.825, 1.904], [10.516, 10.93, 9.373], [0.919, 4.683, 9.609], [11.282, 4.622, 5.815], [6.695, 3.393, 4.196], [1.102, 0.202, 3.257], [3.929, 2.552, 11.44], [0.876, 6.871, 5.283], [7.049, 8.216, 6.413], [6.192, 10.748, 4.019], [9.138, 3.566, 4.678], [2.252, 2.904, 2.095], [10.287, 2.561, 6.929]], "Si": [[8.659, 9.8, 1.46], [6.18, 9.52, 6.855], [8.56, 1.31, 1.053], [2.681, 3.199, 3.623], [0.922, 1.099, 4.574], [1.595, 5.741, 8.548], [0.005, 9.669, 9.015], [5.023, 8.291, 11.229], [10.997, 10.435, 6.238], [6.897, 9.654, 9.647], [2.278, 10.873, 2.443], [9.385, 8.087, 10.379], [9.925, 2.815, 8.48], [10.531, 3.269, 5.486], [6.671, 0.288, 5.135], [10.18, 8.774, 3.645], [2.671, 1.999, 0.816], [1.178, 8.036, 1.918], [4.31, 2.938, 9.846], [11.265, 6.211, 6.262], [5.212, 2.842, 4.916], [8.145, 2.535, 3.953]]}}, "structure_relaxed_by_dft": {"cubic_cell_side_angstrom": 11.329, "positions_angstrom": {"Al": [[2.12, 8.054, 10.51], [3.849, 5.132, 6.48], [1.352, 2.83, 9.392], [10.212, 4.949, 10.202], [4.483, 6.058, 9.074], [9.092, 11.232, 8.385], [5.221, 7.228, 5.757], [7.044, 1.378, 9.577], [10.823, 2.165, 11.105], [4.706, 9.478, 4.102], [2.188, 6.388, 4.27], [8.269, 7.431, 5.778]], "Ge": [[7.465, 5.003, 4.188], [6.434, 7.347, 2.514]], "O": [[1.095, 7.328, 0.398], [1.926, 4.696, 3.932], [0.386, 0.395, 5.759], [5.495, 1.902, 9.128], [9.405, 10.726, 6.755], [7.155, 5.712, 2.669], [7.767, 11.007, 1.219], [2.87, 2.4, 8.775], [2.786, 0.435, 1.295], [10.783, 9.422, 4.853], [2.294, 7.326, 2.841], [7.134, 5.96, 5.548], [0.389, 6.363, 7.861], [8.543, 1.667, 8.535], [4.504, 4.368, 9.404], [0.426, 9.618, 7.288], [7.968, 8.355, 9.327], [5.557, 7.842, 3.974], [10.55, 8.32, 9.23], [5.647, 9.398, 8.433], [9.921, 0.979, 0.575], [4.819, 3.795, 6.004], [11.005, 2.24, 9.125], [1.516, 9.419, 9.655], [10.312, 3.746, 0.071], [8.787, 7.798, 4.171], [2.672, 6.634, 9.336], [3.58, 8.604, 11.198], [4.165, 3.29, 3.451], [4.865, 6.335, 7.344], [10.97, 2.415, 4.292], [9.553, 9.859, 2.658], [4.608, 9.07, 5.917], [9.286, 9.036, 0.111], [8.234, 2.097, 2.29], [5.435, 7.013, 10.089], [2.435, 4.84, 7.391], [9.468, 6.44, 10.6], [9.41, 4.294, 8.759], [5.198, 7.263, 1.344], [1.275, 2.029, 11.025], [6.099, 9.315, 11.021], [1.367, 9.538, 1.721], [3.336, 10.19, 3.39], [3.779, 6.297, 5.135], [7.496, 1.875, 11.142], [9.723, 7.089, 6.559], [5.278, 1.379, 5.023], [7.856, 1.127, 4.767], [7.527, 10.93, 9.325], [11.04, 7.721, 2.724], [6.513, 10.956, 6.522], [2.156, 2.154, 4.562], [7.534, 8.446, 1.87], [10.534, 10.902, 9.257], [0.899, 4.569, 9.56], [10.852, 4.909, 5.68], [6.614, 3.363, 4.075], [1.011, 0.278, 3.2], [3.84, 2.459, 11.188], [0.97, 6.982, 5.37], [6.833, 8.237, 6.402], [6.126, 10.486, 3.969], [8.878, 3.728, 4.371], [2.131, 2.901, 1.941], [9.931, 2.693, 6.667]], "Si": [[8.548, 9.605, 1.426], [5.895, 9.502, 6.863], [8.369, 1.149, 0.928], [2.524, 3.323, 3.448], [0.818, 1.236, 4.465], [1.631, 5.627, 8.531], [0.139, 9.614, 8.9], [5.048, 8.046, 11.248], [10.881, 10.358, 6.156], [6.806, 9.438, 9.587], [2.168, 10.734, 2.413], [9.331, 7.973, 10.198], [9.704, 2.823, 8.274], [10.339, 3.474, 5.328], [6.468, 0.276, 5.034], [10.07, 8.657, 3.621], [2.585, 1.927, 0.722], [1.133, 7.923, 1.899], [4.227, 2.792, 9.591], [11.164, 6.427, 6.335], [5.051, 2.925, 4.721], [7.988, 2.372, 3.794]]}}, "run_times": ["melt and quench on the learned potential PET-MAD-S 1.6 (with VASP's single points, to correct its pressure), 6 runs (97 to 102 atoms): 5,372 to 6,376 s each on 4 vCPUs (AMD EPYC, Intel Xeon).", "r²SCAN+rVV10 relaxation in VASP, 6 runs (97 to 102 atoms): 590 to 19,407 s each on 16 vCPUs (AMD EPYC).", "r²SCAN response to a field in VASP, 3 runs (97 to 102 atoms): 1,155 to 2,266 s each on 16 vCPUs (AMD EPYC).", "r²SCAN response to a field in VASP (again, by damped steps, as the Born charges had missed their sum rule), 2 runs (97 to 100 atoms): 2,199 to 2,574 s each on 16 vCPUs (AMD EPYC, Intel Xeon).", "r²SCAN+rVV10 force constants in VASP, 3 runs (97 to 102 atoms): 970 to 1,954 s each on 16 vCPUs (AMD EPYC, Intel Xeon).", "r²SCAN+rVV10 elastic constants in VASP, 6 runs (97 to 102 atoms): 1,712 to 18,947 s each on 16 vCPUs (AMD EPYC, Intel Xeon).", "HSE06 levels in VASP, 4 runs (97 to 102 atoms): 155 to 1,957 s each on 16 vCPUs (AMD EPYC).", "r²SCAN optical spectrum in VASP, 4 runs (97 to 102 atoms): 592 to 1,359 s each on 16 vCPUs (AMD EPYC).", "r²SCAN response to a field in VASP, with no result: 562 s on 16 vCPUs (AMD EPYC)."]}